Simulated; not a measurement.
{"formula": "Ba2MgWO6", "space_group": "Fm-3m", "property": "the electronic and static permittivities, Born charges and optical vibrations at Γ", "method": {"name": "the dielectric response, starting from the crystal as relaxed in r²SCAN+rVV10", "program": "our DFT code", "run_in": "r²SCAN+rVV10", "as_run": ["Our DFT code calculated the response to a field by perturbation theory in r²SCAN, and the vibrations at Γ from displacements in r²SCAN+rVV10, for the relaxed crystal."], "by_quantity": ["birefringence: r²SCAN, of the electrons alone, at long wavelengths; in size", "electronic permittivity: r²SCAN", "refractive index: r²SCAN, of the electrons alone, at long wavelengths"], "in_general": "Perturbation theory gives the electronic permittivity and, except in most magnets, the Born charges. Where it can't take the ground state's functional, another stands in. Harmonic vibrations give the ions' part. Against measurements, r²SCAN's electronic permittivity was typically 5% off (HSE06's 2%), at worst 31% high or 66% low, and the top frequency 3%. Across 120 crystals, r²SCAN's static permittivity was typically 4% off below 20, and 21% above. Our DFT code gives the electrons' response and force constants. A repeat uses VASP. Our own scripts take slopes where runs give only forces or Berry phases, impose symmetry and sum rules, find the modes, and apply Gonze and Lee's formulas."}, "notes": ["Our DFT code calculated the response to a field by perturbation theory in r²SCAN, and the vibrations at Γ from displacements in r²SCAN+rVV10, for the relaxed crystal."], "structure": {"cell": {"a": 8.082}, "sites": [["Ba", "8c", 0.25, 0.25, 0.25], ["Mg", "4a", 0, 0, 0], ["W", "4b", 0.5, 0.5, 0.5], ["O", "24e", 0.2614, 0, 0]], "relaxed_in": "r²SCAN+rVV10", "starting_structure": "a measured one from the Crystallography Open Database"}, "values": {"electronic_permittivity": "4.24 (in r²SCAN)", "static_permittivity": 19.5, "refractive_index": "2.059 (in r²SCAN)", "birefringence": "0 (in r²SCAN)", "lowest_optical_vibration_at_Γ_in_cm⁻¹": 126, "highest_vibration_at_Γ_without_the_longitudinal_shift_in_cm⁻¹": 819, "highest_vibration_at_Γ_with_the_longitudinal_shift_in_cm⁻¹": 819}, "notes_on_the_results": {"notes": ["Electronic permittivity ε∞, with the ions held: 4.24. Well below the gap and above the vibrations, the mean gives a refractive index of 2.059.", "Born charges in e, as means over directions: Ba +2.79, Mg +2.87, W +6.54, O −2.50 (principal values −3.66, −1.92 and −1.92).", "Static permittivity, with the ions free and the cell held: 19.5. Of the 15.3 that the ions add to the mean, 9.12 comes from the vibration at 294 cm⁻¹ (kinetic energy 51% O, 39% Mg and 10% W) and 5.05 from that at 142 cm⁻¹ (52% Ba, 30% W and 16% O). The polar vibrations' mean frequency, weighted by what each adds and taken over inverse squares, is 206 cm⁻¹.", "Optical vibrations at Γ, without the longitudinal shift, in cm⁻¹: 126 (×3), 142* (×3), 148 (×3), 274 (×3), 294* (×3), 331* (×3), 443 (×3), 567 (×2), 601* (×3), 819. Those marked * are infrared-active. The lowest one's kinetic energy is 100% Ba, and the highest one's 100% O. With the field that a long polar wave brings, the polar vibrations reach 713 cm⁻¹ at most, so the highest frequency is still the 819 of one that isn't polar."]}, "run_times": {"this_calculation": ["Our DFT code, r²SCAN+rVV10 finite-difference Γ-point phonons with their ground state (10 atoms, 4×4×4 k-mesh): 76 s on 16 vCPUs (AMD EPYC).", "Our DFT code, r²SCAN DFPT permittivity and Born charges with their ground state (10 atoms, 4×4×4 k-mesh, 4×4×4 k-mesh for the field's response in a reduced basis): 58 s on 4 vCPUs (AMD EPYC).", "Together these used 24 vCPU-minutes."]}}